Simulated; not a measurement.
{"series": "Knocking atoms off a rearranged form of amorphous InGaZnO₄ with OH, then modified (OH replaced by Br: 1 in the cell, or 0.9 per nm²), along the normal", "what_changes": "the kicked atoms", "about": "These values are gathered from the members' own records, and the series may have further members that aren't given here. A pair of members is compared in the methods that have both. The methods disagree on it if two put it in opposite orders, each by more than any stated margin, and it's otherwise too close to tell if one is within that margin. Signs are counted likewise. A percentage is null where the mean size is within the margin. Agreement between methods doesn't show that they're right.", "quantities": [{"quantity": "the least kick that takes it off, in eV", "methods_and_checks": ["Molecular dynamics in r²SCAN in VASP, on few k-points, with each threshold found to within 3%. Where surfaces are compared, each has one site, chosen for its few bonds to the host, and beside a foreign atom if any is. It needn't be the easiest site. A group's atoms all get the same velocity, and the threshold for a recoil of just one of them could be quite different. A sample was searched again in other functionals. Three thresholds in r²SCAN were checked against electron-beam damage. A threshold's largest part is the energy to free an atom, which was checked by 24 elements' cohesive energies, without zero-point or spin–orbit terms. In r²SCAN those are a mean of 0.36 eV (6%) off, and the differences between elements 0.51 eV (25%), of which 94% have the right sign. The three thresholds meet the marks that were set beforehand, and those differences miss theirs, of 20%. Neither check has a surface of this sort, so it's unchecked."], "members": [{"member": "Br from atom 100, with 1 bond to In", "note": "Its own record lists doubts.", "r²SCAN": 4.33}, {"member": "InBr from atom 69, with 5 bonds to O", "note": "InBr(OH)₂ leaves. After a weaker kick it comes back while moving fast sideways, and might then bounce off. Its own record lists doubts.", "r²SCAN": 9.26}]}, {"quantity": "the frozen removal energy, in eV", "methods_and_checks": ["In VASP, on few k-points. The energy to take the kicked atoms far away with every atom frozen, theirs and the slab's, as single points on the r²SCAN structure. The slab and the free atoms are each neutral, and each the lowest that a few starting spins led to. The other methods start from r²SCAN's electronic states, and only rVV10 has long-range dispersion. Nothing relaxes, so it's more than a desorption energy. It can't be measured."], "members": [{"member": "Br from atom 100, with 1 bond to In", "note": "Its own record lists doubts.", "r²SCAN": 3.87, "r²SCAN+rVV10": 4.0, "PBEsol": 3.74, "RPBE": 3.29, "HSE06": 3.8}, {"member": "InBr from atom 69, with 5 bonds to O", "note": "Its own record lists doubts.", "r²SCAN": 8.35, "r²SCAN+rVV10": 8.75, "PBEsol": 7.91, "RPBE": 6.23, "HSE06": 8.53}], "agreement": {"margin": 0.1, "all methods": {"on_each_member's_sign": {"agree": 2, "disagree": 0}, "on_each_pair's_order": {"agree": 1, "disagree": 0}}, "r²SCAN+rVV10 against r²SCAN": {"on_each_member's_sign": {"agree": 2, "disagree": 0}, "on_each_pair's_order": {"agree": 1, "disagree": 0}, "mean_difference": 0.265, "mean_absolute_difference_as_percent_of_the_mean_size": 4.3, "mean_absolute_difference_in_changes_between_members_as_percent_of_their_mean_size": 6.0}, "PBEsol against r²SCAN": {"on_each_member's_sign": {"agree": 2, "disagree": 0}, "on_each_pair's_order": {"agree": 1, "disagree": 0}, "mean_difference": -0.285, "mean_absolute_difference_as_percent_of_the_mean_size": 4.7, "mean_absolute_difference_in_changes_between_members_as_percent_of_their_mean_size": 6.9}, "RPBE against r²SCAN": {"on_each_member's_sign": {"agree": 2, "disagree": 0}, "on_each_pair's_order": {"agree": 1, "disagree": 0}, "mean_difference": -1.35, "mean_absolute_difference_as_percent_of_the_mean_size": 22.1, "mean_absolute_difference_in_changes_between_members_as_percent_of_their_mean_size": 34.4}, "HSE06 against r²SCAN": {"on_each_member's_sign": {"agree": 2, "disagree": 0}, "on_each_pair's_order": {"agree": 1, "disagree": 0}, "mean_difference": 0.055, "mean_absolute_difference_as_percent_of_the_mean_size": 2.0, "mean_absolute_difference_in_changes_between_members_as_percent_of_their_mean_size": 5.6}}}]}